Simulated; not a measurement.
{"formula": "Ca3Th2PuAs6", "space_group": "C2/m", "property": "magnetic ground state among collinear orders", "method": {"name": "r²SCAN+rVV10", "program": "dft", "known_error": "On compounds of Ce, Yb and the actinides in our tests, it told rightly whether a magnet has a net moment or is an antiferromagnet in 29 of 41, and gave moments to 30 of 43 that have no magnetic order."}, "notes": ["The moments are spins alone, and a site's is that within a sphere whose radius is about 0.4 of its atom's shortest bond.", "A label such as As1 counts that element's sites, in the structure's order.", "The values with spin–orbit coupling rest on a further run, with no atom moved and the spins started along c. All the others leave it out. A small change in an actinide's spin doesn't show that the coupling matters little.", "A partly filled 5f shell has several states in r²SCAN, and a calculation can end in one that is up to 0.1 eV per atom above the lowest, with another gap and another ranking of the magnetic orders.", "The moments on plutonium are the spins alone, without the orbital moment, which opposes the spin and is usually as large or larger. The real moments on plutonium, and their order, may be quite different, or they may vanish. With five 5f electrons plutonium's real moment is about 1 μB at most, and with six it is zero, so a larger spin here doesn't mean a larger real moment."], "caution": "Some of these results are doubtful; see the notes after them.", "values": {"magnetic_order": "antiferromagnetic", "kind_of_order_is_decided_in_this_method": true, "net_moment_μB_per_formula_unit": 0.0, "site_moments_μB": {"Pu": [4.42, -4.42], "As1": [0.05, -0.05], "As2": [0.05, -0.05]}, "with_spin_orbit": {"sizes_of_spin_moments_μB": {"Pu": 4.16}}, "without_it_on_the_same_k_points": {"sizes_of_spin_moments_μB": {"Pu": 4.42}}}, "structure": {"cell": {"a": 7.352, "b": 12.749, "c": 7.278, "beta": 109.72}, "sites": [["Ca", "2a", 0, 0, 0], ["Ca", "4g", 0, 0.333, 0], ["Th", "4h", 0, 0.1666, 0.5], ["Pu", "2d", 0, 0.5, 0.5], ["As", "4i", 0.2523, 0, 0.7386], ["As", "8j", 0.2436, 0.336, 0.7398]], "relaxed_in": "r²SCAN+rVV10", "starting_structure": "a calculated one from the Alexandria database"}, "ground_state": {"method": "r²SCAN+rVV10", "program": "dft", "energy_above_hull_meV_per_atom": 10}, "notes_on_the_results": {"notes": ["By their coarse meshes of k-points, the list's energies can be several meV off.", "Spins are parallel out to 7.28 Å, and opposed in 2/3 of the Pu–Pu pairs at 7.36 Å and in all at 8.42 Å. The spins form alternating (110) layers, 6.1 Å apart. With its spins parallel, the net moment is 4.00 μB per formula unit, which counts the spin outside the spheres too.", "This is the lowest state found from six collinear starts. The list's distances and energies, per Pu, are from rougher runs with fewer k-points, on the structure relaxed from parallel spins. With the two compared states relaxed and with the full k-points, this state lies 9.1 meV per Pu below parallel spins. The list leaves out further states, from +2.3 up.", "The ground state's band edges weren't searched for again with spin–orbit coupling, so its gap with that may be too wide.", "In r²SCAN+rVV10, a gap as narrow as this crystal's is often half the real one, or less."]}}